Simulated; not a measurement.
{"formula": "BeC4O4·4H2O", "space_group": "Cmcm", "property": "electric field gradients and quadrupole couplings", "method": {"name": "r²SCAN+rVV10", "program": "dft", "known_error": "In our tests on 74 crystals, 83 quadrupole couplings of various elements lay typically 10% from the measured ones, and within 25% four times in five, though small ones can be far off."}, "notes": ["The gradients are for atoms at rest. Vzz is the tensor's principal value of largest size. A coupling is the size of eQVzz/h, for the isotope's tabulated quadrupole moment Q (Stone, IAEA, INDC(NDS)-0833, 2021). A site's number counts its element's sites in the structure's order.", "Our tests had no ²H. Where water or a CH₃, NH₃ or NH₄ group turns, a measured coupling is an average, and can be far smaller.", "The remaining notes are on the crystal's structure and ground state.", "In a crystal of molecules, the gap in r²SCAN+rVV10 was typically 35 to 45% narrower than by G₀W₀ in our tests."], "caution": "Some of these results are doubtful; see the notes after them.", "values": {"sites": {"Be": {"Vzz_1e21_V_per_m2": 0.063, "asymmetry": 0.94, "isotope": "9Be", "quadrupole_coupling_size_MHz": 0.081, "highest_NQR_line_MHz": 0.046}, "H1": {"Vzz_1e21_V_per_m2": 2.9, "asymmetry": 0.15, "isotope": "2H", "quadrupole_coupling_size_MHz": 0.2, "highest_NQR_line_MHz": 0.158}, "H2": {"Vzz_1e21_V_per_m2": 2.81, "asymmetry": 0.17, "isotope": "2H", "quadrupole_coupling_size_MHz": 0.194, "highest_NQR_line_MHz": 0.154}, "C1": {"Vzz_1e21_V_per_m2": 3.03, "asymmetry": 0.11}, "C2": {"Vzz_1e21_V_per_m2": -2.31, "asymmetry": 0.6}, "O1": {"Vzz_1e21_V_per_m2": -13.5, "asymmetry": 0.6, "Vzz_axis": "at 88° to the line to its nearest atom, an H", "isotope": "17O", "quadrupole_coupling_size_MHz": 8.34, "highest_NQR_line_MHz": 2.36}, "O2": {"Vzz_1e21_V_per_m2": -13.4, "asymmetry": 0.57, "Vzz_axis": "at 88° to the line to its nearest atom, an H", "isotope": "17O", "quadrupole_coupling_size_MHz": 8.32, "highest_NQR_line_MHz": 2.36}, "O3": {"Vzz_1e21_V_per_m2": -11.2, "asymmetry": 0.81, "Vzz_axis": "at 89° to its shortest bond (to C)", "isotope": "17O", "quadrupole_coupling_size_MHz": 6.91, "highest_NQR_line_MHz": 1.89}}}, "structure": {"cell": {"a": 10.047, "b": 6.48, "c": 12.57}, "sites": [["Be", "4c", 0, 0.1697, 0.25], ["H", "16h", 0.0829, -0.0158, 0.1083], ["H", "16h", 0.1817, 0.35, 0.1849], ["C", "8e", 0.2951, 0, 0], ["C", "8e", 0.4399, 0, 0], ["O", "8f", 0, 0.0405, 0.1399], ["O", "8g", 0.138, 0.2953, 0.25], ["O", "16h", 0.2374, 0.0724, 0.5806]], "relaxed_in": "r²SCAN+rVV10", "starting_structure": "a calculated one from the Materials Cloud three-dimensional crystals database, as copied in the data set Massive Atomic Diversity"}, "ground_state": {"method": "r²SCAN+rVV10", "program": "dft", "energy_above_hull_meV_per_atom": 150, "magnetic_order": "none"}, "notes_on_the_results": {"notes": ["By Löwdin's projections, O1's p orbital along the axis of Vzz holds 1.93 electrons, and the two across it 1.56 each on average; O2's p orbital along the axis of Vzz holds 1.93 electrons, and the two across it 1.56 each on average; O3's p orbital along the axis of Vzz holds 1.78 electrons, and the two across it 1.51 each on average. These counts move charge from anions to cations, so they compare only between sites with like neighbours, and to about 0.03 electron. In our tests such counts followed large changes of a gradient, but not always those of about 10%.", "Where the asymmetry is near 1, Vzz's sign and axis say little."]}, "run_times": {"this_property": ["r²SCAN+rVV10 single point with electric field gradients (42 atoms, 96 k-points): 12 s on 16 vCPUs (Intel Xeon).", "r²SCAN+rVV10 single point (42 atoms, 96 k-points): 20 s on 16 vCPUs (Intel Xeon).", "Together these used 8.5 vCPU-minutes."]}}